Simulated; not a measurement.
{"formula": "C16H18Se2", "space_group": "P-1", "property": "relaxed structure and formation energy", "method": {"name": "r²SCAN+rVV10", "program": "dft", "known_error": "On molecular and organic crystals with hydrogen in our tests, none with a Hubbard U, it put 14 formation energies 0.1 eV per atom below their measured enthalpies, and made volumes 5% too small, on average. Its competing phases and elements may have used any of our builds. Put on one zero, their energies agreed within 0.13 meV per atom in nine of ten, but about one magnetic run in fifty ended in another state."}, "notes": ["The hull is built from a list of measured and predicted phases of these elements, in the same method. Most of those were relaxed by a learned potential and then loosely by DFT, which in a few left the potential's cell as it was.", "The formation energy leaves out zero-point energy, which matters with so much hydrogen.", "The cohesive energy is relative to free atoms, and not to free molecules.", "An organic compound can lie far above the hull and still keep, since its bonds change only over high barriers.", "The groups are judged by their atoms' distances, and leave out bonds to metals.", "A label such as C1 counts that element's sites, in the structure's order.", "Our list of phases has no other structure of this formula, so none was compared.", "In a crystal of molecules, the gap in r²SCAN+rVV10 was typically 35 to 45% narrower than by G₀W₀ in our tests."], "values": {"formation_energy_eV_per_atom": -0.047, "energy_above_hull_meV_per_atom": 114, "cohesive_energy_eV_per_atom": 4.79, "band_gap_eV": 2.91, "gap_is_direct": false, "least_direct_gap_eV": 2.99, "density_g_per_cm3": 1.76, "volume_Å3_per_atom": 9.66, "magnetic_order": "none", "covalent_groups_of_non_metals_per_formula_unit": {"C16H18Se2": 1}, "dimensions_of_bonding": 0, "is_polar": false, "nearest_neighbours_Å": {"C–H": 1.08, "C–C": 1.39, "C–Se": 2.0}, "neighbours": {"C1, C2, C8 and C11": "3 C at 1.39 to 1.50 Å", "C3 and C7": "2 H at 1.09 Å (109° apart), 1 C at 1.48 Å and 1 Se at 2.00 to 2.01 Å (C–C–Se 113°)", "C4, C6, C10, C12, C13, C14, C15 and C16": "1 H at 1.08 to 1.09 Å and 2 C at 1.39 to 1.40 Å (C–C–C 119 to 122°)", "C5 and C9": "3 H at 1.09 to 1.10 Å and 1 C at 1.50 Å", "H1, H2, H3, H4, H5, H6, H7, H8, H9, H10, H11, H12, H13, H14, H15, H16, H17 and H18": "1 C at 1.08 to 1.10 Å", "Se1 and Se2": "1 C at 2.00 to 2.01 Å and 1 Se at 2.32 Å (C–Se–Se 99 to 100°)"}, "lowest_mixture_of_other_formulas": [{"formula": "CH4", "space_group": "I-43m", "share_of_atoms": 0.625, "formation_energy_eV_per_atom": -0.258, "structure_is_from": "the Materials Project"}, {"formula": "C", "share_of_atoms": 0.319}, {"formula": "Se", "share_of_atoms": 0.056}], "energy_above_that_mixture_meV_per_atom": 114}, "structure": {"cell": {"a": 8.173, "b": 8.717, "c": 10.582, "alpha": 83.42, "beta": 68.7, "gamma": 83.21}, "sites": [["C", "2i", 0.0261, 0.274, 0.4324], ["C", "2i", 0.0091, 0.5864, 0.6378], ["C", "2i", 0.0819, 0.772, 0.8969], ["C", "2i", 0.1225, 0.4677, 0.244], ["C", "2i", 0.1109, 0.7874, 0.44], ["C", "2i", 0.1926, 0.1951, 0.3822], ["C", "2i", 0.1827, 0.4957, 0.5899], ["C", "2i", 0.1945, 0.9037, 0.8589], ["C", "2i", 0.2154, 0.8833, 0.0936], ["C", "2i", 0.2426, 0.9744, 0.7263], ["C", "2i", 0.2555, 0.9588, 0.9525], ["C", "2i", 0.2876, 0.3876, 0.1951], ["C", "2i", 0.3231, 0.2504, 0.2648], ["C", "2i", 0.3499, 0.0968, 0.6852], ["C", "2i", 0.3582, 0.0849, 0.911], ["C", "2i", 0.4069, 0.1531, 0.7786], ["H", "2i", -0.0028, 0.7631, 1.0038], ["H", "2i", 0.0006, 0.7744, 0.8347], ["H", "2i", 0.0751, 0.8682, 0.145], ["H", "2i", 0.061, 0.8952, 0.3985], ["H", "2i", 0.0934, 0.575, 0.1905], ["H", "2i", 0.175, 0.3757, 0.6321], ["H", "2i", 0.1526, 0.7043, 0.362], ["H", "2i", 0.2213, 0.0886, 0.437], ["H", "2i", 0.194, 0.9314, 0.6554], ["H", "2i", 0.2435, 0.4984, 0.4793], ["H", "2i", 0.23, 0.8085, 0.4576], ["H", "2i", 0.256, 0.9519, 0.1554], ["H", "2i", 0.2859, 0.7679, 0.0916], ["H", "2i", 0.3879, 0.1486, 0.5814], ["H", "2i", 0.3884, 0.4324, 0.1038], ["H", "2i", 0.4008, 0.1297, 0.9845], ["H", "2i", 0.4518, 0.1871, 0.2291], ["H", "2i", 0.4876, 0.2505, 0.7487], ["Se", "2i", 0.2208, 0.5649, 0.8765], ["Se", "2i", 0.365, 0.5786, 0.6427]], "relaxed_in": "r²SCAN+rVV10", "before_relaxation": {"source": "a measured one from the Crystallography Open Database", "space_group": "P-1", "cell": {"a": 8.296, "b": 9.031, "c": 10.973, "alpha": 83.6, "beta": 67.94, "gamma": 83.88}, "sites": [["C", "2i", 0.0039, 0.2816, 0.4382], ["C", "2i", 0.0148, 0.5873, 0.6375], ["C", "2i", 0.0844, 0.7638, 0.8919], ["C", "2i", 0.1233, 0.4534, 0.25], ["C", "2i", 0.142, 0.7684, 0.4387], ["C", "2i", 0.1636, 0.1984, 0.3951], ["C", "2i", 0.1799, 0.4906, 0.6024], ["C", "2i", 0.1942, 0.8944, 0.8571], ["C", "2i", 0.2116, 0.8738, 0.0841], ["C", "2i", 0.2388, 0.966, 0.7305], ["C", "2i", 0.2504, 0.9492, 0.9471], ["C", "2i", 0.2813, 0.3695, 0.2086], ["C", "2i", 0.2989, 0.2399, 0.2827], ["C", "2i", 0.3375, 0.0898, 0.6942], ["C", "2i", 0.3446, 0.0742, 0.9106], ["C", "2i", 0.3902, 0.1443, 0.784], ["H", "2i", 0.0026, 0.7683, 0.9821], ["H", "2i", 0.0174, 0.7717, 0.8353], ["H", "2i", 0.0883, 0.8651, 0.1271], ["H", "2i", 0.1047, 0.8597, 0.4001], ["H", "2i", 0.1098, 0.5405, 0.1999], ["H", "2i", 0.1554, 0.3923, 0.6478], ["H", "2i", 0.1744, 0.6928, 0.3771], ["H", "2i", 0.1787, 0.1114, 0.4447], ["H", "2i", 0.202, 0.9303, 0.6696], ["H", "2i", 0.2251, 0.4793, 0.5084], ["H", "2i", 0.2405, 0.7846, 0.4601], ["H", "2i", 0.251, 0.9322, 0.1341], ["H", "2i", 0.271, 0.7761, 0.0783], ["H", "2i", 0.3677, 0.1357, 0.6091], ["H", "2i", 0.3731, 0.4, 0.1329], ["H", "2i", 0.3785, 0.1124, 0.9718], ["H", "2i", 0.4029, 0.1805, 0.2563], ["H", "2i", 0.4558, 0.2274, 0.7605], ["Se", "2i", 0.22, 0.5667, 0.8746], ["Se", "2i", 0.3619, 0.5719, 0.6491]]}}, "measured": ["Measured at 292 K: a = 8.296 Å, b = 9.031 Å, c = 10.973 Å, α = 83.60°, β = 67.94° and γ = 83.88° (Acta Crystallographica E, 2006; COD 2209923). The relaxed volume is 7.9% smaller. In the measured cell, the relaxed fractional coordinates put every atom but H within 0.30 Å of its measured place, and every H within 0.47 Å. A measured place of H is often rough, above all where it was found with X-rays, which hardly see H and put it too near the atom that it is bonded to."], "notes_on_the_results": {"notes": ["DFT reaches this structure both by itself and after a learned potential has taken the relaxation's first steps. No distortion of lower symmetry was looked for, except any that an order of spins or orbitals brings, so the crystal may be unstable against one.", "Its volume ends 8% smaller than in the measured structure from which it began. The calculation leaves out thermal and zero-point expansion.", "The strongest bonds, judged by their lengths, form separate C₁₆H₁₈Se₂ groups, and the shortest contact between those is H–H at 2.33 Å. Between atoms other than H it is C–C at 3.32 Å.", "The formation energy is relative to graphite, H₂ molecules and trigonal Se.", "No moments survive from a start with parallel spins.", "The band gap is indirect, from the zone-boundary point k = (0, 0.5, 0.5) to the zone-boundary point k = (0, 0.5, 0). The least direct gap lies at the zone-boundary point k = (0, 0.5, 0). Here k is in the reciprocal axes of the conventional cell."]}, "run_times": {"relaxation_and_ground_state": ["The learned potential PET-MAD, first guess at the structure, which DFT may not use (72 atoms): 28 s on 4 vCPUs (Intel Xeon).", "r²SCAN+rVV10 single point, 2 runs (72 atoms, spin-polarised): 16 s (18 k-points) and 43 s (12 k-points) on 16 vCPUs.", "r²SCAN+rVV10 relaxation, 4 runs (72 atoms): from 24 s (12 k-points, 7 steps) to 86 s (12 k-points, 12 steps) on 16 vCPUs (Intel Xeon), summing to 3.0 min.", "r²SCAN+rVV10 single point with band energies, 2 runs (72 atoms, 18 k-points): 19 s (bands at 14 k-points) and 30 s (bands at 70 k-points) on 16 vCPUs (Intel Xeon).", "Together these used 79 vCPU-minutes."]}}